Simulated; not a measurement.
{"formula": "TaCu", "space_group": "Pmmn", "property": "Bader charges", "method": {"name": "r²SCAN, with Bader's analysis of the density", "program": "our DFT code", "known_error": "In our tests on over 100 crystals, our DFT code's and VASP's mean charges of an element differed by 0.01 e in the median, and by about 0.3 e at most, in perchlorates, where our DFT code's match a calculation with all the electrons."}, "notes": ["A Bader charge is not an oxidation state: in a salt it's usually smaller, and in an alloy it also counts how the atoms share the space.", "Our own script averages the atoms' charges, and gives any maximum of the density on a bond between two like atoms of a non-metal or metalloid to those atoms.", "Electrons between the atoms, as in an electride, count as an atom's unless the density has a maximum there.", "The values leave out spin–orbit coupling."], "caution": "The crystal's structure or ground state is in some doubt; see the notes after the results.", "structure": {"origin_choice": 2, "cell": {"a": 2.949, "b": 3.548, "c": 5.734}, "sites": [["Ta", "2a", 0.25, 0.25, 0.1426], ["Cu", "2a", 0.25, 0.25, 0.6073]], "relaxed_in": "r²SCAN", "starting_structure": "a calculated one from the Alexandria database"}, "values": {"mean_charges_e": {"Ta": 0.5, "Cu": -0.5}, "mean_basin_volumes_Å3": {"Ta": 16.2, "Cu": 13.8}}, "ground_state": {"method": "r²SCAN", "program": "our DFT code", "energy_above_hull_meV_per_atom": 94, "magnetic_order": "none"}, "notes_on_the_results": {"notes": ["The remaining notes are on the crystal's structure and ground state.", "Another structure of this formula, one from Alexandria in space group P4/nmm, lies 31 meV per atom below the crystal."]}, "run_times": {"this_property": ["Our DFT code, r²SCAN single point with Bader charges (4 atoms, 3,328 k-points): 62 s on 4 vCPUs (Intel Xeon)."]}}